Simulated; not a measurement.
{"formula": "Ca3Ru2Ge4", "space_group": "C2/m", "property": "Mössbauer parameters", "of": {"nucleus": "99Ru"}, "method": {"name": "r²SCAN", "program": "dft", "known_error": "In our tests its isomer shifts missed 11 measured ones by 0.06 mm/s on average, of a range of 1.9."}, "notes": ["The parameters are for atoms at rest. Velocities are for the γ ray of 89.4 keV. The coupling is eQVzz, for the excited level's tabulated quadrupole moment Q of +231 mb (Stone, IAEA, INDC(NDS)-0833, 2021).", "The isomer shift is against Ru metal, from the density at the nucleus by a straight line that is fitted to the measured shifts of 11 sites. Four of those are complex ions, which we calculated in salts of our own choice. We haven't compared this nucleus's calculated couplings with measured ones."], "structure": {"cell": {"a": 11.116, "b": 4.261, "c": 8.256, "beta": 107.56}, "sites": [["Ca", "2a", 0, 0, 0], ["Ca", "4i", 0.3853, 0, 0.3068], ["Ru", "4i", 0.3111, 0, 0.6422], ["Ge", "4i", 0.1081, 0, 0.4105], ["Ge", "4i", 0.2839, 0, 0.9216]], "relaxed_in": "r²SCAN", "starting_structure": "a calculated one, made by putting other elements into a structure from the Materials Project or the Crystallography Open Database and relaxing it with the learned potential PET-OMat"}, "values": {"sites": {"Ru": {"isomer_shift_mm_per_s": -0.39, "quadrupole_coupling_mm_per_s": -0.28, "Vzz_1e21_V_per_m2": -3.68, "asymmetry": 0.59, "Vzz_axis": "at 66° to its shortest bond (to Ge)"}}}, "ground_state": {"method": "r²SCAN", "program": "dft", "energy_above_hull_meV_per_atom": 49, "magnetic_order": "none"}, "notes_on_the_results": {"notes": ["By Löwdin's projections, Ru's d orbitals hold 7.53 electrons, and dxy + dx²−y² − (dxz + dyz)/2 − dz² is −0.09, with z along the axis of Vzz. These counts move charge from anions to cations, so they compare only between sites with like neighbours, and to about 0.03 electron. A positive imbalance makes Vzz more positive, but uneven p orbitals, which aren't counted, often outweigh it."]}, "run_times": {"this_property": ["r²SCAN single point with electric field gradients, 2 runs (9 atoms): 22 s (1,152 k-points) and 40 s (2,304 k-points) on 16 vCPUs (AMD EPYC).", "r²SCAN single point (9 atoms, 480 k-points): 15 s on 16 vCPUs (AMD EPYC).", "Together these used 21 vCPU-minutes."]}}